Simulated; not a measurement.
{"formula": "CaMn2Bi2", "space_group": "P2_1/m", "property": "effective masses", "method": {"name": "r²SCAN without spin–orbit coupling or phonons, as the bare bands' conductivity masses, averaged over each edge's carriers at 300 K", "program": "The DFT code and BoltzTraP2 26.3.1", "known_error": "We have no test on magnets, whose masses depend strongly on the functional."}, "notes": ["A carrier's mass is the harmonic mean over directions.", "The distance to the next band is the least at one k-point, among the states within 0.1 eV of the edge.", "The moments are held in their order, which a real crystal may have lost at 300 K. Another order, even of nearly the same energy, can halve or double a heavy mass.", "Coordinates of k are in the reciprocal axes of the conventional cell.", "The remaining notes are on the crystal's structure and ground state.", "Without spin–orbit coupling, the gap in r²SCAN of a compound of Pb, Bi or Po can be far wider than the real one, as it is in PbTe and Bi₂Te₃.", "With spin–orbit coupling a gap in r²SCAN is usually too narrow, so it needn't be nearer the real one than the gap without.", "r²SCAN can choose the wrong magnetic order, or give one to a crystal that really has none."], "caution": "Some of these results are doubtful; see the notes after them.", "values": {"electron_mass_mₑ": 0.93, "electron_masses_by_direction_mₑ": {"at 16° from the normal to the ab plane": 0.46, "along b": 1.4, "at 16° from a": 3.3}, "electron_density_of_states_mass_mₑ": 1.4, "effective_density_of_conduction_states_at_300_K_per_cm3": 4.3e+19, "conduction_bottom_at": "zone-boundary point k = (0, 0.5, 0.5)", "distance_to_the_next_conduction_band_of_its_spin_eV": 0.08, "hole_mass_mₑ": 0.5, "hole_masses_by_direction_mₑ": {"along b": 0.23, "along c": 0.82, "normal to the bc plane": 2.6}, "hole_density_of_states_mass_mₑ": 1.6, "effective_density_of_valence_states_at_300_K_per_cm3": 5.1e+19, "valence_top_at": "near k = (0.23, 0, 0.32)", "distance_to_the_next_valence_band_of_its_spin_eV": 0.03}, "structure": {"cell": {"a": 7.609, "b": 4.389, "c": 7.949, "beta": 93.73}, "sites": [["Ca", "2e", 0.0162, 0.25, 0.2475], ["Mn", "2e", 0.4961, 0.25, 0.1825], ["Mn", "2e", 0.6205, 0.25, 0.579], ["Bi", "2e", 0.2603, 0.25, 0.6115], ["Bi", "2e", 0.7373, 0.25, 0.9193]], "relaxed_in": "r²SCAN", "starting_structure": "a calculated one from the Open Quantum Materials Database"}, "ground_state": {"method": "r²SCAN", "program": "dft", "energy_above_hull_meV_per_atom": 33, "magnetic_order": "antiferromagnetic"}, "notes_on_the_results": {"notes": ["Spin–orbit coupling, which is left out, takes much of r²SCAN's gap, so the real masses may be far from these, and even several times lighter.", "The gap of these bands, 0.17 eV, is well under HSE06's, 0.36, but HSE06 can overstate the gaps of such compounds, so either may be the nearer.", "The real crystal may be a metal, without these band edges.", "The remaining notes are on the crystal's structure and ground state.", "The crystal lies 33 meV per atom above another structure of this formula, one from the Materials Project in space group P-3m1."]}, "run_times": {"this_property": ["r²SCAN single point with band energies, 7 runs (10 atoms, 168 k-points, spin-polarised): from 21 s (bands at 1 k-point) to 53 s (bands at 320 k-points) on 16 vCPUs, summing to 4.4 min.", "BoltzTraP2, band interpolation and Boltzmann transport (10 atoms, 10 bands, 738 irreducible k-points): 27 s on 4 vCPUs (Intel Xeon).", "Together these used 72 vCPU-minutes."]}}